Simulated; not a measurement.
{"formula": "LiAgMnCl6", "space_group": "P-31c", "property": "orbital make-up of the electronic states", "method": {"name": "r²SCAN+U (U = 1.7 eV on Mn), with Löwdin's projections of the states", "program": "our DFT code", "known_error": "In our tests on eleven compounds of Cr to Ni, VASP's U, which acts on other orbitals than our DFT code's, gave the d states 1 to 9 points more of the valence edge, in one made the lowest empty state another band's, and moved the d states' centre up by up to 0.4 eV and the anion's p down by up to 0.6 in the five where those were compared, while another choice of orbitals often changes a share by 10 to 60% of itself."}, "notes": ["Our DFT code projects the states on free atoms' orbitals, made orthogonal by Löwdin's method, and our own script averages over energy, so counts and shares are approximate.", "A shell's centre is the mean energy of the middle 80% of its filled states, over all its element's atoms, and its marks are the means around their 10% and 90% points. Its count includes its share of the bonds, so a formally empty shell has one too.", "Energies are from the valence-band top, and states are counted down to −12 eV, or −17 for Cl 3p. A shell may have gaps between its marks, so its centre is a mean and needn't be a level. Weight in a distant band can pull a mark far out, and the centre too.", "The U lowers the filled states of the shell that it acts on and raises the empty ones, so these figures depend on its size.", "The shares of the highest filled and the lowest empty state are means over any states that are degenerate with them. Those within 0.3 eV can differ, since a flatter band nearby can outweigh that state.", "The rest of the states lies in shells that aren't named, such as most elements' outer s, or in no orbital, as between the atoms. Most metals' empty p shells aren't projected on, so their neighbours' counts and shares take in part of that weight.", "The remaining notes are on the crystal's structure and ground state.", "In our tests on five chlorides and bromides, the gap in r²SCAN with a U was up to 1.5 eV too narrow.", "r²SCAN+U can choose the wrong magnetic order, or give one to a crystal that really has none."], "caution": "The crystal's structure or ground state is in some doubt; see the notes after the results.", "values": {"filled_shells": {"Ag 4d": {"electrons_per_atom": 9.8, "centre_eV": -2.23, "lower_mark_eV": -3.7, "upper_mark_eV": -0.6}, "Mn 3d": {"electrons_per_atom": 5.0, "centre_eV": -4.34, "lower_mark_eV": -5.1, "upper_mark_eV": -2.0}, "Cl 3p": {"electrons_per_atom": 5.5, "centre_eV": -2.39, "lower_mark_eV": -4.4, "upper_mark_eV": -0.8}}, "shares_within_0.3_eV_of_the_valence_band_top_percent": {"Cl 3p": 61, "Ag 4d": 34, "Mn 3d": 3, "the rest": 2}, "shares_within_0.3_eV_of_the_conduction_band_bottom_percent": {"Cl 3p": 61, "Mn 3d": 32, "Ag 4d": 3, "the rest": 4}, "shares_of_the_highest_filled_state_percent": {"Cl 3p": 60, "Ag 4d": 38, "the rest": 1}, "shares_of_the_lowest_empty_state_percent": {"Cl 3p": 60, "Mn 3d": 35, "the rest": 5}, "other_spins_edge_below_the_valence_band_top_eV": 0.14, "other_spins_edge_above_the_conduction_band_bottom_eV": 2.3, "top_and_bottom_have_opposite_spins": false}, "structure": {"cell": {"a": 6.222, "c": 11.49}, "sites": [["Li", "2c", "1/3", "2/3", 0.25], ["Ag", "2b", 0, 0, 0], ["Mn", "2d", "2/3", "1/3", 0.25], ["Cl", "12i", 0.0239, 0.3653, 0.6333]], "relaxed_in": "r²SCAN+U (U = 1.7 eV on Mn)", "starting_structure": "a calculated one from the Alexandria database"}, "ground_state": {"method": "r²SCAN+U", "program": "our DFT code", "energy_above_hull_meV_per_atom": 33, "magnetic_order": "ferromagnetic", "kind_of_order_is_decided_in_this_method": false}, "notes_on_the_results": {"notes": ["The remaining notes are on the crystal's structure and ground state.", "The magnetic order is undecided, since the lowest states are too close to rank with confidence.", "The gap depends on the order: in r²SCAN+U and on the same k-points, another state, with opposed spins and no net moment, has a gap that is 0.14 eV wider.", "The electrons with a U may settle in several states, and this is the lowest that a search found in this cell."]}, "run_times": {"this_property": ["Our DFT code, r²SCAN+U single point with density of states (18 atoms, 108 k-points, 605-point k-mesh for the density of states, spin-polarised): 52 s on 16 vCPUs (AMD EPYC)."]}}